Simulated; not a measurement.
{"formula": "ScPdSb", "space_group": "F-43m", "property": "electronic permittivity and Born charges", "method": {"name": "HSE06 perturbation theory, with the ions held, on the structure from r²SCAN", "program": "dft", "known_error": "In our tests of HSE06 on 19 crystals without moments, the electronic permittivity was typically 2% from the measured one, and at worst 35% too low."}, "notes": ["The indices and the reflectance, at normal incidence, hold well below the gap and above the vibrations, and the polarisability is by Clausius and Mossotti's relation.", "The structure's stability wasn't tested in HSE06.", "The values leave out spin–orbit coupling."], "caution": "Some of these results are doubtful; see the notes after them.", "structure": {"cell": {"a": 6.342}, "sites": [["Sc", "4a", 0, 0, 0], ["Pd", "4c", 0.25, 0.25, 0.25], ["Sb", "4b", 0.5, 0.5, 0.5]], "relaxed_in": "r²SCAN", "starting_structure": "a calculated one from the Materials Project"}, "values": {"electronic_permittivity": 15.0, "refractive_index": 3.88, "principal_refractive_indices": [3.877, 3.877, 3.877], "birefringence": 0.0, "reflectance_below_the_gap": 0.348, "electronic_polarisability_Å3_per_formula_unit": 12.5, "electronic_permittivity_tensor": [[15.0, 0, 0], [0, 15.0, 0], [0, 0, 15.0]], "born_charges_e": [{"site": "Sc", "mean": 2.44}, {"site": "Pd", "mean": -2.37}, {"site": "Sb", "mean": -0.06}]}, "ground_state": {"method": "r²SCAN", "program": "dft", "energy_above_hull_meV_per_atom": 0, "magnetic_order": "none"}, "notes_on_the_results": {"notes": ["Where the gap without exact exchange is narrow or closed, as it is here, HSE06's electronic permittivity can be far off.", "The remaining notes are on the crystal's structure and ground state.", "Without spin–orbit coupling, a narrow gap in r²SCAN of a compound of Sb, Te, Hg or Tl can be too wide as well as too narrow."]}, "run_times": {"this_property": ["HSE06 single point (3 atoms, 5×5×5 k-mesh): 5 s on 16 vCPUs (AMD EPYC).", "HSE06 DFPT permittivity and Born charges with their ground state (3 atoms, 5×5×5 k-mesh, 8×8×8 non-uniform k-mesh for the field's response in a reduced basis, 3×3×3 k-mesh for the exact exchange in that response): 58 s on 16 vCPUs (AMD EPYC).", "Together these used 17 vCPU-minutes."]}}